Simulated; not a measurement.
{"formula": "KNaPu2Br8", "space_group": "P2/m", "property": "relaxed structure and formation energy", "method": {"name": "r²SCAN+U (U = 1 eV on Pu)", "program": "dft", "known_error": "On 18 oxides and halides of Np and Pu in our tests, each left out of the fit of its elements' energies, it missed measured formation enthalpies by 0.04 eV per atom on average, but, partly against estimated enthalpies, it put some halides 0.05 to 0.27 too low."}, "notes": ["The values with spin–orbit coupling rest on a further run, with no atom moved and the spins started along c. All the others leave it out.", "The hull is built from a list of measured and predicted phases of these elements, in the same method. Most of those were relaxed by a learned potential and then loosely by DFT, which in a few left the potential's cell as it was.", "The energies of the metals with a U, and of O₂, F₂ and Cl₂, each have a shift that is fitted to measured formation enthalpies.", "The density takes Pu's mass number as 244.", "A label such as Br1 counts that element's sites, in the structure's order.", "The formation energy is relative to bcc K, bcc Na, Pu's fitted energy and solid Br₂.", "Our list of phases has no other structure of this formula, so none was compared.", "The moments on plutonium are the spins alone, without the orbital moment, which opposes the spin and is usually as large or larger. The real moments on plutonium, and their order, may be quite different, or they may vanish. With five 5f electrons plutonium's real moment is about 1 μB at most, and with six it is zero, so a larger spin here doesn't mean a larger real moment.", "Plutonium has no stable isotope, so this crystal is radioactive.", "The formation energy isn't corrected for spin–orbit coupling.", "In our tests on NpO₂ and PuO₂, the gap in r²SCAN+U was 0.9 to 1.4 eV too narrow (against the measured gaps in McCleskey et al., J. Appl. Phys. 113, 013515, 2013).", "With spin–orbit coupling a gap in r²SCAN+U is usually too narrow, so it needn't be nearer the real one than the gap without.", "r²SCAN+U can choose the wrong magnetic order, or give one to a crystal that really has none."], "caution": "Some of these results are doubtful; see the notes after them.", "values": {"formation_energy_eV_per_atom": -1.934, "energy_above_hull_meV_per_atom": 38, "band_gap_eV": 1.99, "gap_is_direct": true, "least_direct_gap_eV": 1.99, "density_g_per_cm3": 4.49, "volume_Å3_per_atom": 36.63, "magnetic_order": "antiferromagnetic", "kind_of_order_is_decided_in_this_method": false, "net_moment_μB_per_formula_unit": 0.0, "band_gap_with_spin_orbit_eV": 1.8, "dimensions_of_bonding": 3, "is_polar": false, "nearest_neighbours_Å": {"Pu–Br": 2.83, "Na–Br": 2.93, "K–Br": 3.17}, "neighbours": {"K": "6 Br (4 at 3.17 and 2 at 3.31 Å) [KBr₆ octahedron, angles 81 to 99°]", "Na": "6 Br (4 at 2.93 and 2 at 3.21 Å) [NaBr₆ octahedron]", "Pu": "6 Br (2 at 2.83, 2 at 2.94 and 2 at 2.95 Å) [PuBr₆ octahedron, angles 78 to 100°]", "Br1": "2 Pu at 2.95 Å (102° apart) and 1 K at 3.31 Å", "Br2": "2 Pu at 2.94 Å and 1 Na at 3.21 Å", "Br3": "1 Pu at 2.83 Å, 1 Na at 2.93 Å and 1 K at 3.17 Å"}, "lowest_mixture_of_other_formulas": [{"formula": "PuBr3", "space_group": "C2/m", "share_of_atoms": 0.5, "formation_energy_eV_per_atom": -1.983, "structure_is_from": "the Materials Project"}, {"formula": "K2PuBr5", "space_group": "Pnma", "share_of_atoms": 0.333, "formation_energy_eV_per_atom": -2.038, "structure_is_by_analogy": true}, {"formula": "NaBr", "space_group": "Fm-3m", "share_of_atoms": 0.167, "formation_energy_eV_per_atom": -1.807, "structure_is_from": "the Materials Project"}], "energy_above_that_mixture_meV_per_atom": 38}, "structure": {"cell": {"a": 6.836, "b": 8.997, "c": 7.158, "beta": 93.16}, "sites": [["K", "1a", 0, 0, 0], ["Na", "1b", 0, 0.5, 0], ["Pu", "2l", 0.5, 0.2549, 0.5], ["Br", "2m", 0.2773, 0, 0.636], ["Br", "2n", 0.2715, 0.5, 0.6489], ["Br", "4o", 0.2532, 0.2681, 0.1707]], "relaxed_in": "r²SCAN+U (U = 1 eV on Pu)", "before_relaxation": {"source": "a calculated one from the Alexandria database", "space_group": "P2/m", "cell": {"a": 7.017, "b": 8.905, "c": 7.267, "beta": 94.25}, "sites": [["K", "1a", 0, 0, 0], ["Na", "1b", 0, 0.5, 0], ["Pu", "2l", 0.5, 0.2543, 0.5], ["Br", "2m", 0.2816, 0, 0.6324], ["Br", "2n", 0.2778, 0.5, 0.6423], ["Br", "4o", 0.2574, 0.2679, 0.1721]]}}, "notes_on_the_results": {"notes": ["DFT reaches this structure both by itself and after a learned potential has taken the relaxation's first steps. No distortion of lower symmetry was looked for, except any that an order of spins or orbitals brings, so the crystal may be unstable against one.", "The lowest orders that were compared lie within 1 meV per magnetic atom of each other, so in this method the crystal would order only below about 10 K, if at all, unless other pairs of spins couple more strongly.", "Through its 6 Br, Na shares corners with 8 Pu. Through its 6 Br, Pu shares edges with 2 Pu, and corners with 4 Na. That count leaves out K.", "The magnetic order is undecided, since the lowest states are too close to rank with confidence.", "The gap depends on the order: in r²SCAN+U and on the same k-points, another state, with a net moment of 10.0 μB per formula unit, has a gap that is 0.25 eV narrower.", "Occupations of the f shells' natural orbitals, out of 1 for each spin, with U = 1 eV on Pu: Pu, majority 1.00 × 3, 0.99 × 2, 0.09, 0.06 and minority 0.04 × 2, 0.03, 0.01 × 3, 0.00. These 5f orbitals are found without spin–orbit coupling, which would mix them, so the real states are combinations of them.", "The electrons with a U may settle in several states, and this is the lowest that a search found in this cell.", "The band gap is direct, at the zone-boundary point k = (0.5, 0, 0). The valence bands are as high at the zone-boundary point k = (0, 0.5, 0), to within 0.01 eV. Here k is in the reciprocal axes of the conventional cell."]}, "run_times": {"relaxation_and_ground_state": ["The learned potential PET-OMat, first guess at the structure, which DFT may not use (12 atoms): 9 s on 4 vCPUs (AMD EPYC).", "r²SCAN+U single point, 23 runs (spin-polarised): from 46 s (12 atoms, 16 k-points, light settings) to 2.0 min (24 atoms, 8 k-points, light settings) on 4 vCPUs (Intel Xeon), summing to 31 min.", "r²SCAN+U search for the lowest filling of the orbitals, 3 runs (12 atoms, 8 k-points, spin-polarised, light settings): 32 to 82 s each on 4 vCPUs (Intel Xeon), summing to 2.5 min.", "r²SCAN+U relaxation, 4 runs (12 atoms, spin-polarised): from 53 s (16 k-points, 4 steps) to 3.4 min (24 k-points, 12 steps) on 16 vCPUs (Intel Xeon), summing to 8.1 min.", "r²SCAN+U single point with band energies, 2 runs (12 atoms, 96 k-points, spin-polarised): 98 s (bands at 21 k-points) and 1.9 min (bands at 71 k-points) on 16 vCPUs (Intel Xeon).", "r²SCAN+U single point with band energies (12 atoms, 16 k-points, bands at 14 k-points, spin-polarised): 2.0 min on 4 vCPUs (Intel Xeon).", "r²SCAN+U+SOC single point with band energies, 2 runs (12 atoms, 16 k-points): 4.5 min (bands at 14 k-points) and 13 min (with a search for the band edges over many further k-points) on 16 vCPUs (Intel Xeon).", "Together these used 10 vCPU-hours."]}}